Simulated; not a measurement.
{"material": "amorphous B₀.₆Si₀.₄O₁.₂₄N₀.₃₁ on 4H-SiC", "family": "amorphous insulators on GaN and silicon carbide", "design": {"channel": "4H-SiC", "host": "B", "guest": "Si", "share": 0.4, "nitrogen": 0.2}, "what": "one cell of amorphous B₀.₆Si₀.₄O₁.₂₄N₀.₃₁", "formula": "B30N16O61Si20", "method": "Quenched from the melt with the learned potential PET-MAD, which also gave the vibrations, and relaxed with its cell in r²SCAN (our DFT code). The gap with vibrations is from one snapshot, so its difference from the gap at rest is noisy. A gap is at Γ. It passes over one filled level for every 20 anions, and up to as many empty ones that are spread over fewer than ten atoms. The optical permittivity is from r²SCAN in VASP.", "check_against_measurements": {"summary": "Barriers for holes were compared with 18 photoemission values from three groups, mostly of simple oxides on GaN. A change of insulator within one group's values was 0.63 eV off, against 1.03 eV for predicting no change, but among the metal oxides alone it was hardly better than predicting no change. Barriers for electrons failed the same check (1.6 eV off, no better than no change), and oxynitrides, the interface's own dipole and the other properties are unchecked.", "properties": {"barrier for holes": {"bar": "missed, with an error in a change of 0.63 eV, where 0.5 was allowed and predicting no change gives 1.03", "least_change_taken_as_resolved": "0.65 eV"}}, "failed": {"barrier for electrons": "an error in a change of 1.63 eV, against a bar of 0.50 and 1.60 for predicting no change"}}, "known_limit": "Against 12 measured cases on GaN and SiC, ten of this method's conduction edges were within about 0.8 eV, as often high as low. MgO's was about 3 eV too low, and that of an oxide of Al and Ti 1.5 eV too high. So a change in the barrier for electrons between insulators was no better than predicting none.", "caveats": ["By our own rule, a cell is partly crystallised if its cations' strongest Bragg peak is over half a perfect crystal's. Glassy ones have 0.15 to 0.4 of it, and some lie between.", "The hybrid's gaps of these glasses can miss those of real films by about 2 eV either way. Silica's is 9.9 eV against a measured 8.9 (Afanas'ev and Stesmans, 2000), and MgO's barriers on GaN are 2.3 eV for holes and 0.1 for electrons, against a measured 1.2 and 2.8 (Supardan and colleagues, 2019)."], "quench_ps": 13.8, "partly_crystallised": false, "density_g_cm3": 1.98, "optical_permittivity_zz": 2.342, "gap_ev": {"r2scan": 5.355, "hse06": 6.295, "dielectric_dependent_pbe0": 8.646, "dielectric_dependent_pbe0_with_vibrations": 8.369}, "cations": {"B": {"anions_around": 2.833, "median_bond_angstrom": 1.376}, "Si": {"anions_around": 4.0, "median_bond_angstrom": 1.628}}, "largest_force_left_ev_angstrom": 0.058, "structure_from_learned_potential": {"lattice_angstrom": [[11.977, 0.0, 0.0], [0.0, 11.977, 0.0], [0.0, 0.0, 11.977]], "sites_fractional": [["B", 0.8321, 0.6571, 0.157], ["N", 0.6824, 0.8232, 0.7349], ["O", 0.4679, 0.2533, 0.6092], ["Si", 0.9887, 0.9237, 0.881], ["B", 0.9537, 0.7565, 0.0267], ["B", 0.9299, 0.072, 0.5085], ["O", 0.6558, 0.3192, 0.6985], ["B", 0.2814, 0.7539, 0.9061], ["O", 0.075, 0.5645, 0.3681], ["O", 0.6434, 0.1364, 0.3922], ["O", 0.3963, 0.0235, 0.612], ["O", 0.9922, 0.9999, 0.5734], ["Si", 0.7626, 0.0776, 0.3616], ["O", 0.8261, 0.0382, 0.4767], ["B", 0.3813, 0.6018, 0.3312], ["N", 0.5477, 0.647, 0.6132], ["B", 0.9942, 0.6249, 0.4074], ["O", 0.0461, 0.984, 0.2276], ["N", 0.5558, 0.7315, 0.0327], ["O", 0.1088, 0.2341, 0.8297], ["O", 0.5751, 0.9459, 0.6101], ["B", 0.487, 0.9061, 0.1809], ["O", 0.8473, 0.1675, 0.3022], ["O", 0.7386, 0.7171, 0.537], ["O", 0.5951, 0.3962, 0.4963], ["N", 0.7435, 0.9719, 0.2741], ["O", 0.2012, 0.5137, 0.1135], ["O", 0.1081, 0.4909, 0.9197], ["Si", 0.5177, 0.0933, 0.3663], ["B", 0.4839, 0.9799, 0.5549], ["O", 0.2916, 0.8653, 0.8727], ["O", 0.3714, 0.6956, 0.9465], ["Si", 0.6346, 0.3835, 0.157], ["Si", 0.0806, 0.6192, 0.8835], ["Si", 0.5004, 0.4366, 0.4065], ["N", 0.9157, 0.6811, 0.4485], ["B", 0.6226, 0.8351, 0.0342], ["B", 0.6783, 0.9466, 0.1942], ["O", 0.7113, 0.8567, 0.9669], ["O", 0.655, 0.0039, 0.79], ["B", 0.0598, 0.2558, 0.7354], ["O", 0.4827, 0.8429, 0.2745], ["N", 0.5958, 0.9137, 0.1214], ["B", 0.6581, 0.326, 0.8128], ["B", 0.4829, 0.48, 0.1994], ["B", 0.6283, 0.9279, 0.7068], ["O", 0.8977, 0.5703, 0.1893], ["O", 0.6063, 0.277, 0.0769], ["B", 0.5638, 0.2328, 0.9794], ["O", 0.382, 0.3775, 0.4492], ["B", 0.3895, 0.1117, 0.9218], ["O", 0.8609, 0.952, 0.8477], ["Si", 0.1197, 0.4295, 0.0407], ["O", 0.1908, 0.3137, 0.0482], ["O", 0.7421, 0.6072, 0.7336], ["N", 0.0157, 0.2621, 0.64], ["N", 0.5435, 0.4019, 0.2721], ["Si", 0.1684, 0.1087, 0.8444], ["O", 0.4992, 0.0922, 0.2322], ["B", 0.2586, 0.4861, 0.2088], ["O", 0.2045, 0.985, 0.5214], ["B", 0.5051, 0.6636, 0.4963], ["O", 0.4858, 0.8481, 0.8937], ["O", 0.0572, 0.886, 0.3979], ["O", 0.2001, 0.4188, 0.2842], ["B", 0.4703, 0.7501, 0.9538], ["B", 0.068, 0.0917, 0.1966], ["O", 0.5493, 0.5804, 0.8074], ["Si", 0.6798, 0.5507, 0.8396], ["B", 0.519, 0.5632, 0.6953], ["O", 0.3939, 0.9637, 0.1378], ["O", 0.9919, 0.8606, 0.0001], ["O", 0.4188, 0.024, 0.8556], ["O", 0.0663, 0.0326, 0.8858], ["N", 0.3735, 0.5235, 0.2344], ["O", 0.4808, 0.4588, 0.6718], ["O", 0.1216, 0.1107, 0.0996], ["N", 0.9772, 0.1749, 0.4583], ["O", 0.6111, 0.2446, 0.8762], ["N", 0.559, 0.4995, 0.104], ["O", 0.7127, 0.5989, 0.9606], ["O", 0.0356, 0.8436, 0.7862], ["O", 0.8996, 0.7512, 0.6389], ["Si", 0.3799, 0.2552, 0.5063], ["B", 0.024, 0.2637, 0.5234], ["N", 0.0847, 0.3627, 0.4767], ["Si", 0.0819, 0.4276, 0.3495], ["Si", 0.2699, 0.0696, 0.6028], ["Si", 0.6306, 0.6168, 0.0685], ["O", 0.4241, 0.1769, 0.4081], ["O", 0.2669, 0.197, 0.5534], ["O", 0.9806, 0.6625, 0.9662], ["Si", 0.9004, 0.436, 0.1798], ["Si", 0.0235, 0.7516, 0.6904], ["O", 0.7717, 0.3911, 0.1685], ["O", 0.162, 0.8243, 0.2435], ["O", 0.0494, 0.6325, 0.7515], ["O", 0.9913, 0.4061, 0.0826], ["O", 0.7028, 0.4189, 0.86], ["O", 0.1054, 0.8001, 0.5928], ["O", 0.4983, 0.7735, 0.4638], ["O", 0.3253, 0.1571, 0.1568], ["O", 0.2143, 0.0689, 0.7251], ["B", 0.4902, 0.8585, 0.3889], ["B", 0.1471, 0.4148, 0.5608], ["O", 0.2042, 0.462, 0.6301], ["N", 0.3012, 0.6882, 0.335], ["Si", 0.2282, 0.1849, 0.0644], ["N", 0.2721, 0.1337, 0.9387], ["B", 0.8524, 0.7183, 0.5387], ["O", 0.1832, 0.7025, 0.9044], ["B", 0.4024, 0.0748, 0.1719], ["B", 0.3955, 0.9144, 0.8718], ["Si", 0.7354, 0.9044, 0.8431], ["B", 0.0872, 0.9007, 0.2907], ["N", 0.4878, 0.9701, 0.4322], ["O", 0.7182, 0.6526, 0.1668], ["O", 0.0395, 0.1805, 0.2622], ["O", 0.8822, 0.7504, 0.1151], ["O", 0.467, 0.1707, 0.9834], ["B", 0.9539, 0.1791, 0.339], ["N", 0.4686, 0.5793, 0.415], ["Si", 0.5537, 0.3566, 0.62], ["O", 0.9633, 0.392, 0.2931], ["Si", 0.6769, 0.7038, 0.6574], ["B", 0.2312, 0.7541, 0.2914], ["Si", 0.0886, 0.9164, 0.5254]]}, "structure_after_r2scan": {"lattice_angstrom": [[11.761, -0.008, -0.014], [-0.008, 12.175, 0.422], [-0.014, 0.422, 12.235]], "sites_fractional": [["B", 0.8321, 0.6527, 0.1483], ["N", 0.677, 0.8121, 0.7387], ["O", 0.4972, 0.2412, 0.5985], ["Si", 0.9916, 0.9253, 0.8663], ["B", 0.9512, 0.7554, 0.0139], ["B", 0.9137, 0.0647, 0.5065], ["O", 0.6677, 0.3176, 0.7104], ["B", 0.2802, 0.7719, 0.9151], ["O", 0.0548, 0.555, 0.3778], ["O", 0.6322, 0.1244, 0.3784], ["O", 0.3975, 0.0207, 0.6147], ["O", 0.979, 0.9936, 0.5732], ["Si", 0.7527, 0.0652, 0.3542], ["O", 0.8117, 0.0269, 0.4721], ["B", 0.3866, 0.5957, 0.3405], ["N", 0.5575, 0.6353, 0.6116], ["B", 0.989, 0.6265, 0.4191], ["O", 0.0742, 0.9775, 0.2039], ["N", 0.5596, 0.7357, 0.0184], ["O", 0.1035, 0.2388, 0.8167], ["O", 0.5661, 0.9226, 0.6027], ["B", 0.4823, 0.8992, 0.1813], ["O", 0.8429, 0.1522, 0.2937], ["O", 0.7493, 0.7263, 0.5459], ["O", 0.6197, 0.3977, 0.4993], ["N", 0.7341, 0.9605, 0.2761], ["O", 0.2096, 0.5146, 0.1179], ["O", 0.1218, 0.507, 0.9253], ["Si", 0.5017, 0.0857, 0.3629], ["B", 0.4748, 0.9694, 0.5528], ["O", 0.2894, 0.8862, 0.8964], ["O", 0.3746, 0.7062, 0.9287], ["Si", 0.6339, 0.3899, 0.1565], ["Si", 0.0894, 0.6334, 0.8885], ["Si", 0.5215, 0.4387, 0.4097], ["N", 0.93, 0.7015, 0.4574], ["B", 0.6229, 0.8393, 0.0294], ["B", 0.675, 0.9344, 0.1947], ["O", 0.709, 0.874, 0.9617], ["O", 0.6525, 0.9952, 0.7661], ["B", 0.0483, 0.2506, 0.7243], ["O", 0.4767, 0.8441, 0.2807], ["N", 0.5934, 0.9009, 0.1227], ["B", 0.6673, 0.3261, 0.8218], ["B", 0.4861, 0.487, 0.2047], ["B", 0.6233, 0.9141, 0.6974], ["O", 0.8996, 0.5683, 0.1877], ["O", 0.5986, 0.2871, 0.0838], ["B", 0.5561, 0.2453, 0.9901], ["O", 0.4025, 0.3751, 0.4493], ["B", 0.3824, 0.1267, 0.9337], ["O", 0.862, 0.9421, 0.8252], ["Si", 0.1295, 0.4381, 0.0436], ["O", 0.1993, 0.3229, 0.0476], ["O", 0.7518, 0.6052, 0.7376], ["N", 0.9974, 0.2421, 0.6338], ["N", 0.5568, 0.4117, 0.2763], ["Si", 0.1644, 0.116, 0.8431], ["O", 0.4782, 0.0856, 0.2332], ["B", 0.2616, 0.493, 0.2173], ["O", 0.1976, 0.0147, 0.5308], ["B", 0.5137, 0.6569, 0.4962], ["O", 0.487, 0.8649, 0.8875], ["O", 0.0649, 0.9279, 0.3946], ["O", 0.1973, 0.4311, 0.2948], ["B", 0.4739, 0.7611, 0.9405], ["B", 0.0646, 0.09, 0.1904], ["O", 0.5549, 0.551, 0.8001], ["Si", 0.6879, 0.5402, 0.8394], ["B", 0.5284, 0.5446, 0.6888], ["O", 0.3887, 0.9573, 0.1345], ["O", 0.9902, 0.8582, 0.9844], ["O", 0.4231, 0.0426, 0.8777], ["O", 0.0588, 0.0384, 0.8789], ["N", 0.3779, 0.5279, 0.244], ["O", 0.4892, 0.4443, 0.6611], ["O", 0.0892, 0.1389, 0.0896], ["N", 0.9606, 0.1685, 0.4559], ["O", 0.6078, 0.2534, 0.8894], ["N", 0.5518, 0.5034, 0.1021], ["O", 0.7089, 0.5904, 0.9559], ["O", 0.0545, 0.8593, 0.7755], ["O", 0.9133, 0.7564, 0.6454], ["Si", 0.3972, 0.2525, 0.5063], ["B", 0.01, 0.25, 0.5192], ["N", 0.0764, 0.3477, 0.4746], ["Si", 0.0747, 0.4253, 0.3538], ["Si", 0.2743, 0.0801, 0.6126], ["Si", 0.6273, 0.6167, 0.0584], ["O", 0.4175, 0.1732, 0.4094], ["O", 0.2823, 0.2086, 0.5676], ["O", 0.9745, 0.6653, 0.9551], ["Si", 0.9039, 0.4371, 0.1756], ["Si", 0.0415, 0.7665, 0.6889], ["O", 0.7738, 0.3938, 0.1593], ["O", 0.15, 0.81, 0.2714], ["O", 0.0782, 0.6516, 0.7558], ["O", 0.9975, 0.4148, 0.082], ["O", 0.7241, 0.4123, 0.8624], ["O", 0.118, 0.8157, 0.5857], ["O", 0.4969, 0.7666, 0.4659], ["O", 0.2989, 0.1375, 0.1559], ["O", 0.2233, 0.0754, 0.7346], ["B", 0.4828, 0.8543, 0.3926], ["B", 0.1347, 0.3942, 0.5599], ["O", 0.1859, 0.4401, 0.6302], ["N", 0.2978, 0.6717, 0.3527], ["Si", 0.2129, 0.1904, 0.0606], ["N", 0.2613, 0.1426, 0.9411], ["B", 0.8654, 0.7295, 0.5475], ["O", 0.1788, 0.7235, 0.9268], ["B", 0.3846, 0.0627, 0.1716], ["B", 0.3956, 0.9341, 0.885], ["Si", 0.7326, 0.9004, 0.8319], ["B", 0.0946, 0.9072, 0.2925], ["N", 0.4705, 0.9626, 0.4332], ["O", 0.7163, 0.6468, 0.1549], ["O", 0.042, 0.1557, 0.2735], ["O", 0.8816, 0.7458, 0.1026], ["O", 0.4538, 0.1896, 0.9944], ["B", 0.9486, 0.1653, 0.3377], ["N", 0.4836, 0.5766, 0.4166], ["Si", 0.5723, 0.3489, 0.6192], ["O", 0.9638, 0.3845, 0.2879], ["Si", 0.6814, 0.7001, 0.6603], ["B", 0.2243, 0.7402, 0.3146], ["Si", 0.0897, 0.935, 0.5239]]}, "run_times": ["r²SCAN and HSE06 on the channel's crystal in our DFT code (8 atoms): 8 s on 16 vCPUs (Intel Xeon).", "melt, quench and vibrations of the glass with PET-MAD, 6 runs (127 atoms): 1,060 to 2,580 s each on 4 vCPUs (AMD EPYC, Intel Xeon).", "r²SCAN relaxation of the glass in our DFT code, 6 runs (127 atoms): 140 to 562 s each on 16 vCPUs (AMD EPYC, Intel Xeon).", "levels of the glass in our DFT code, once with HSE06 and twice with dielectric-dependent PBE0, 6 runs (127 atoms): 195 to 533 s each on 16 vCPUs (AMD EPYC, Intel Xeon).", "melt and quench of the insulator on the channel with PET-MAD, 10 runs (301 atoms): 1,442 to 1,920 s each on 16 vCPUs (AMD EPYC).", "r²SCAN relaxation of the stack in our DFT code, 10 runs (397 atoms): 158 to 497 s each on 16 vCPUs (AMD EPYC, Intel Xeon)."]}